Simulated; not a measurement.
{"formula": "In2S3", "space_group": "R-3c", "property": "point defect", "of": {"defect": "P on S's site"}, "method": {"name": "HSE06 supercell at one k-point, with the atoms held where r²SCAN left them after a search in PBEsol, and corrected for its size", "program": "VASP 6.6.1, with our DFT code for the band gap and the permittivities, and pydefect 0.10.1 for the correction", "known_error": "Only two deep acceptors' levels were checked, which were 0.06 and 0.13 eV deeper than measured."}, "notes": ["Charges from +3 to −1 were calculated, in a supercell of 50 atoms whose images lie 9.6 Å apart. There, at one mean-value k-point, away from Γ, VASP relaxed 17 defect structures with PBEsol, and then, with r²SCAN, the best at each charge that the defect held. A relaxation stops, often at its first step in the second functional, once it is predicted to gain under 4 meV more in the first or 8 meV in the second, and that gain is counted. One that runs out of steps may have up to 50 meV left. The size correction (after Kumagai and Oba) uses a static permittivity of 17 to 22 by axis.", "The remaining notes are on the crystal's structure and ground state.", "The measured crystal that matches it was made under high pressure, and may be only metastable at normal pressure.", "A real form can lie above another if it is made at high pressure or temperature. DFT can also misrank two forms, as r²SCAN puts rutile above anatase, and hcp Co above bcc."], "caution": "Some of these results are doubtful; see the notes after them.", "structure": {"cell": {"a": 6.6, "c": 17.729}, "sites": [["In", "12c", 0, 0, 0.1456], ["S", "18e", 0.2996, 0, 0.25]], "relaxed_in": "r²SCAN", "starting_structure": "a measured one from the Crystallography Open Database"}, "values": {"host_band_gap_eV": 1.39, "stable_charges": null, "transition_levels": [{"charges": "+3/+1", "above_valence_band_eV": 1.07, "below_conduction_band_eV": 0.32}, {"charges": "+1/-1", "above_valence_band_eV": null, "below_conduction_band_eV": null}]}, "ground_state": {"method": "r²SCAN", "program": "our DFT code", "energy_above_hull_meV_per_atom": 21, "magnetic_order": "none"}, "notes_on_the_results": {"notes": ["VASP then ran HSE06 on five of the defect's structures and on the perfect cell, with the atoms held. Those are the states that were stable in r²SCAN or might become so, and the hybrid hasn't tested any other charge. The valence-band top is the perfect cell's highest level, moved by r²SCAN's step from its k-point to the true top, and the gap of 1.4 eV is HSE06's by our DFT code.", "As the Fermi level rises through the gap, the defect's charge seems to go from +3 to +1, then −1. (+3/+1) lies 1.07 eV above the valence-band top and 0.32 eV below the conduction-band bottom. It takes more than one electron at once (negative U), and there the charge +2 lies 0.28 eV higher by a hydrogen-like estimate. (+1/−1) isn't settled: at a charge of 0, not every starting structure settled in the search for a distortion that traps its electron. Whatever that state's energy, the charges +1 and −1 cross 1.35 eV above the valence-band top and 0.04 eV below the conduction-band bottom, so the donor level is at least that deep. The charge of −1 may not be stable at all, since the state at a charge of 0 may lie lower.", "Counting from the valence-band top, the study from r²SCAN's energies, in the same gap, has (+3/+1) at 0.98 eV; (+1/−1) unsettled at 1.27 eV.", "At a charge of −1, it has 4 In at 2.53 to 2.60 Å, where S had 4 In at 2.57 to 2.71 Å. At a charge of +1, it has 1 S at 2.18 Å and 3 In at 2.49 to 2.75 Å, where S had 4 In at 2.57 to 2.71 Å (of which 1 In is now 4.03 Å away), and lies 1.1 Å off the site. At a charge of +3, it has 2 S at 2.12 to 2.15 Å and 2 In at 2.58 to 2.71 Å, where S had 4 In at 2.57 to 2.71 Å (of which 2 In are now 4.28 to 4.31 Å away), and lies 1.9 Å off the site, and 2 In atoms have moved 0.7 to 0.8 Å away from the defect's site.", "Not every starting structure settled in the search for a distortion that traps an electron at a charge of +1, so a lower state at a charge of 0 may have been missed.", "These further numbers aren't settled. By HSE06's own states, at +3, +2, +1, 0 and −1, (+1/0) lies 0.45 eV inside the conduction band.", "No charge more positive than +3 was calculated, though it may reach one, so a level may be missing. Only the nearest neighbours are listed, so longer bonds may be left out.", "The remaining notes are on the crystal's structure and ground state.", "The crystal lies 21 meV per atom above another structure of this formula, a measured one (COD 4000813) in space group I4_1/amd.", "At its size, the gap in r²SCAN is typically 20 to 40% too narrow, by our tests, and can be under half the real one."]}, "run_times": {"this_property": ["Our DFT code, r²SCAN single point (10 atoms, 50 k-points): 3 s on 4 vCPUs (AMD EPYC 9R45).", "Our DFT code, HSE06 single point with band energies (10 atoms, 4×4×4 k-mesh, bands at 2 k-points): 26 s on 16 vCPUs (AMD EPYC).", "Our DFT code, r²SCAN single point with band energies (10 atoms, 108 k-points, bands at 4 k-points): 4 s on 4 vCPUs (AMD EPYC 9R45).", "Our DFT code, r²SCAN DFPT Γ-point phonons, permittivity and Born charges with their ground state (10 atoms, 100 k-points, 8×8×8 k-mesh for the density and further k-points of its own for the field's response): 2.5 min on 4 vCPUs (Intel Xeon 6975P-C).", "pydefect, finite-size charge corrections, 26 runs: 2 to 4 s each on 4 vCPUs, summing to 58 s.", "Its runs, timed or not, include those on the perfect crystal, and the semilocal search for the defect's structures."]}}